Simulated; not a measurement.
{"formula": "CsNa2Te2", "space_group": "P2_1/m", "property": "electric field gradients and quadrupole couplings", "method": {"name": "r²SCAN+rVV10", "program": "dft", "known_error": "In our tests on 74 crystals, 83 quadrupole couplings of various elements lay typically 10% from the measured ones, and within 25% four times in five, though small ones can be far off."}, "notes": ["The gradients are for atoms at rest. Vzz is the tensor's principal value of largest size. A coupling is the size of eQVzz/h, for the isotope's tabulated quadrupole moment Q (Stone, IAEA, INDC(NDS)-0833, 2021). A site's number counts its element's sites in the structure's order.", "Spin–orbit coupling is left out, which can move the gradients at and beside Te. In our tests it moved some heavy elements' by next to nothing, and Bi's in Bi₂Se₃ by over half."], "caution": "Some of these results are doubtful; see the notes after them.", "structure": {"cell": {"a": 5.304, "b": 5.623, "c": 12.427, "beta": 94.45}, "sites": [["Cs", "2e", 0.2152, 0.25, 0.2713], ["Na", "2e", 0.3554, 0.25, 0.872], ["Na", "2e", 0.7497, 0.25, 0.4985], ["Te", "2e", 0.2728, 0.25, 0.6273], ["Te", "2e", 0.8926, 0.25, 0.9971]], "relaxed_in": "r²SCAN+rVV10", "starting_structure": "a calculated one from the Alexandria database"}, "values": {"sites": {"Cs": {"Vzz_1e21_V_per_m2": 4.96, "asymmetry": 0.21, "isotope": "133Cs", "quadrupole_coupling_size_MHz": 0.411, "highest_NQR_line_MHz": 0.088}, "Na1": {"Vzz_1e21_V_per_m2": 1.3, "asymmetry": 0.3, "Vzz_axis": "along b", "isotope": "23Na", "quadrupole_coupling_size_MHz": 3.28, "highest_NQR_line_MHz": 1.66}, "Na2": {"Vzz_1e21_V_per_m2": 0.49, "asymmetry": 0.67, "Vzz_axis": "at 58° to its shortest bond (to Te)", "isotope": "23Na", "quadrupole_coupling_size_MHz": 1.24, "highest_NQR_line_MHz": 0.665}, "Te1": {"Vzz_1e21_V_per_m2": -3.89, "asymmetry": 0.11}, "Te2": {"Vzz_1e21_V_per_m2": 63.6, "asymmetry": 0.42}}}, "ground_state": {"method": "r²SCAN+rVV10", "program": "dft", "energy_above_hull_meV_per_atom": 51, "magnetic_order": "none"}, "notes_on_the_results": {"notes": ["At Cs, Te1 and Te2, a coarser mesh of k-points may change the gradient by up to a quarter, or by 0.04 × 10²¹ V/m² where it is small."]}, "run_times": {"this_property": ["r²SCAN+rVV10 single point with electric field gradients, 2 runs (10 atoms): 26 s (540 k-points) and 44 s (1,080 k-points) on 16 vCPUs (Intel Xeon)."]}}